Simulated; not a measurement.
{"formula": "Ca2ScAlSe5", "space_group": "Cmc2_1", "property": "relaxed structure and formation energy", "method": {"name": "r²SCAN", "program": "dft", "known_error": "On compounds other than oxides and halides in our tests, it missed measured formation enthalpies by 0.06 eV per atom and volumes by 1.6% on average. Its competing phases and elements may have used any of our builds. Put on one zero, their energies agreed within 0.13 meV per atom in nine of ten, but about one magnetic run in fifty ended in another state."}, "notes": ["A learned potential took the relaxation's first steps, and DFT finished it. No distortion of lower symmetry was looked for, except any that an order of spins or orbitals brings, so the crystal may be unstable against one.", "The hull is built from a list of measured and predicted phases of these elements, in the same method. Most of those were relaxed by a learned potential and then loosely by DFT, which in a few left the potential's cell as it was.", "In our tests the cohesive energies of 22 transition metals missed by 0.4 eV per atom on average, and a compound carries its elements' errors in proportion.", "A label such as Ca1 counts that element's sites, in the structure's order.", "Our list of phases has no other structure of this formula, so none was compared.", "The gap in r²SCAN is typically 20 to 30% too narrow, by our tests."], "values": {"formation_energy_eV_per_atom": -1.835, "energy_above_hull_meV_per_atom": 34, "cohesive_energy_eV_per_atom": 4.55, "band_gap_eV": 1.81, "gap_is_direct": false, "least_direct_gap_eV": 1.93, "density_g_per_cm3": 4.17, "volume_Å3_per_atom": 24.2, "magnetic_order": "none", "dimensions_of_bonding": 3, "is_polar": true, "nearest_neighbours_Å": {"Al–Se": 2.32, "Sc–Se": 2.62, "Ca–Se": 2.95}, "neighbours": {"Ca1": "8 Se at 2.95 to 3.50 Å", "Ca2": "8 Se (7 at 3.02 to 3.24 and 1 at 3.83 Å) [1 more Se at 4.15 Å]", "Sc": "6 Se at 2.62 to 2.86 Å [ScSe₆ octahedron, angles 85 to 94°]", "Al": "4 Se (1 at 2.32, 1 at 2.39 and 2 at 2.41 Å) [AlSe₄ tetrahedron, angles 102 to 117°]", "Se1": "2 Al at 2.41 Å (109° apart), 1 Sc at 2.86 Å and 2 Ca at 3.29 and 3.83 Å", "Se2": "2 Sc at 2.68 Å (94° apart) and 3 Ca (2 at 3.07 and 1 at 3.08 Å)", "Se3": "1 Al at 2.39 Å, 2 Sc at 2.77 Å and 3 Ca (1 at 3.24 and 2 at 3.50 Å)", "Se4": "1 Sc at 2.62 Å and 4 Ca (2 at 2.95 and 2 at 3.02 Å)", "Se5": "1 Al at 2.32 Å and 4 Ca (2 at 3.05 and 2 at 3.08 Å)"}, "shortest_distances_of_other_pairs_Å": {"Sc–Al": 3.5, "Ca–Al": 3.91, "Ca–Ca": 3.93, "Sc–Sc": 3.93, "Al–Al": 3.93, "Ca–Sc": 3.95}, "lowest_mixture_of_other_formulas": [{"formula": "ScAlSe3", "space_group": "Pnma", "share_of_atoms": 0.556, "formation_energy_eV_per_atom": -1.506, "structure_is_by_analogy": true}, {"formula": "CaSe", "space_group": "Fm-3m", "share_of_atoms": 0.444, "formation_energy_eV_per_atom": -2.324, "structure_is_from": "the Materials Project"}], "energy_above_that_mixture_meV_per_atom": 34}, "structure": {"cell": {"a": 3.927, "b": 17.604, "c": 12.599}, "sites": [["Ca", "4a", 0, 0.1137, 0], ["Ca", "4a", 0, 0.1291, 0.351], ["Sc", "4a", 0, 0.2094, 0.6434], ["Al", "4a", 0, 0.4393, 0.2423], ["Se", "4a", 0, 0.0474, 0.6325], ["Se", "4a", 0, 0.2888, -0.0012], ["Se", "4a", 0, 0.309, 0.2967], ["Se", "4a", 0, 0.3573, 0.6699], ["Se", "4a", 0, 0.4977, 0.9044]], "relaxed_in": "r²SCAN", "before_relaxation": {"source": "a calculated one from the Alexandria database", "space_group": "Cmc2_1", "cell": {"a": 3.944, "b": 17.736, "c": 12.593}, "sites": [["Ca", "4a", 0, 0.1153, 0], ["Ca", "4a", 0, 0.1276, 0.3533], ["Sc", "4a", 0, 0.2099, 0.646], ["Al", "4a", 0, 0.4386, 0.2422], ["Se", "4a", 0, 0.0484, 0.6306], ["Se", "4a", 0, 0.289, 0.0005], ["Se", "4a", 0, 0.3086, 0.3004], ["Se", "4a", 0, 0.3577, 0.6716], ["Se", "4a", 0, 0.4984, 0.9059]]}}, "notes_on_the_results": {"notes": ["Through its 8 Se, Ca1 shares faces with 3 Ca, edges with 3 Ca, 3 Sc and 2 Al, and corners with 4 Ca, 3 Sc and 2 Al. Through its 8 Se, Ca2 shares faces with 3 Ca and 1 Sc, edges with 3 Ca and 2 Sc, and corners with 4 Ca, 2 Sc and 5 Al. Through its 6 Se, Sc shares a face with 1 Ca, edges with 5 Ca, 2 Sc and 2 Al, and corners with 5 Ca. Through its 4 Se, Al shares edges with 2 Ca and 2 Sc, and corners with 7 Ca and 2 Al (Al–Se–Al 109°).", "The formation energy is relative to fcc Ca, hcp Sc (ferromagnetic in r²SCAN, unlike the real metal; the moments lower that metal by about 40 meV per Sc atom), fcc Al and trigonal Se.", "No moments survive from a start with parallel spins.", "The band gap is indirect, from Γ to the zone-boundary point k = (0, 1, 0). The least direct gap lies at Γ. Here k is in the reciprocal axes of the conventional cell."]}, "run_times": {"relaxation_and_ground_state": ["The learned potential PET-MAD, first guess at the structure, which DFT may not use (18 atoms): 10 s on 4 vCPUs (Intel Xeon).", "r²SCAN single point, 2 runs (18 atoms): 35 s (24 k-points, spin-polarised) and 48 s (120 k-points) on 4 vCPUs (AMD EPYC).", "r²SCAN relaxation (18 atoms, 24 k-points, 7 steps): 45 s on 4 vCPUs (AMD EPYC).", "r²SCAN single point with band energies (18 atoms, 24 k-points, bands at 48 k-points): 19 s on 16 vCPUs (AMD EPYC).", "r²SCAN single point with band energies, 2 runs (18 atoms, 24 k-points, bands at 8 k-points): 25 to 26 s each on 4 vCPUs (AMD EPYC).", "Together these used 18 vCPU-minutes."]}}